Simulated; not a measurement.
{"step": "Sc(cyclo[C(CH2)CHCHCHCH])(MeCp)* → Sc(MeCp)* + cyclo[C(CH2)CHCHCHCH]*", "abbreviations": {"MeCp": "methylcyclopentadienyl, C6H7"}, "face": "ScSi(010)", "about": "Part of a network of reactions for the thermal atomic layer deposition of ScSi on itself. The slab was cut from the crystal at rev-vdW-DF2's lattice (a = 3.975, b = 9.870, c = 3.658 Å), and is 7.6 Å thick, with its lowest 50% of atoms held and Sc and Si outermost. In rev-vdW-DF2 it had the lowest surface energy of 26 endings of 9 low-index faces that aren't polar, each in its smallest cell, at chemical potentials midway between those of the film's equilibria with its two neighbouring solids. In rev-vdW-DF2's tests of this slab with Cl, CO and an adatom, a finer k-mesh than the energies' moved an energy of adsorption by up to 0.01 eV (0.6%), a wider cell (where the site was the same) by 0.007 eV (0.3%), and more held layers by 0.02 eV (1.1%), where the percentages are of those energies' mean size. Its low work function can bring the program's warning of density in the vacuum, but 7.5 Å more vacuum moved the energies of HN(CH₃)₂, CH₃ and Br by at most 0.001 eV (0.1% of their binding).", "method": "Plane-wave PAW DFT in our DFT code. rev-vdW-DF2 made the structures and vibrations, from starts that learned potentials proposed, and r²SCAN+rVV10, optB88-vdW and RPBE are single points on those structures. optB88-vdW is close kin to rev-vdW-DF2, so their agreement shows little, and RPBE has no dispersion, so it binds large fragments too weakly. A star marks what is adsorbed. Each fragment is alone in its cell on a clean face, where a film that grows is crowded and rough. Energies are electronic, with no zero-point energy unless they say so. The slab is Sc44Si44, with its lowest 44 atoms held, in a cell of 1.60 nm² by 27.5 Å, with a dipole correction. Its k-mesh is 2×2 shifted for structures and 2×2 shifted for energies, which are extrapolated from a Gaussian smearing of 0.2 eV. Each energy had a search for lower electronic states. rev-vdW-DF2's also tested for a magnet, and the other methods have spin only where it found one. Wavenumbers are with the slab held still, so by the reduced mass the stretch of a bond to one of its atoms is too low, by up to about half where that atom is much the lighter. Reactants and products are each at their lowest found, and apart, from runs that aren't among those timed here. Atoms count as bonded within 1.22 times the sum of their covalent radii plus 0.1 Å, and hollows of different stacking aren't told apart.", "search": "The learned potential PET-MAD began 32 scans, and refined the lowest. Another learned potential climbed from 32 copies of the lowest tops. DFT tried 2 of the lowest paths, and a lower one may exist. Moves between sites and conformers are taken to be faster than the step. One calculator jumped between all these structures, which is the likely cause of any warning on its trajectory's energy.", "known_errors": ["Against 15 barriers of small molecules on Ru, Rh, Ir and NiAl, derived from measurements (three are those of functionals that match molecular beams, one of them RPBE), the mean absolute error was 0.41 eV (46% of the mean size) in rev-vdW-DF2, 0.50 (55%) in r²SCAN+rVV10, 0.35 (39%) in optB88-vdW and 0.16 (18%) in RPBE. On average rev-vdW-DF2 put the 7 from the gas 0.56 eV (77%) too low, the 5 splittings on the surface 0.29 eV (31%) too low and the 3 recombinations 0.28 eV (22%) too high. In rev-vdW-DF2, 29 differences between them of over 0.2 eV (0.87 on average) were 58% off, and 86% had the right sign. So rev-vdW-DF2 missed our pass mark (0.2 eV and 25%, with differences under 50% off and 85% right in sign). RPBE met it. Trends between faces are barely tested. No measured case had a halogen, a precursor or a large ligand, or was on Mo or a silicide.", "In all 26 whole reactions that were checked against tabulated enthalpies (of metal halides, carbonyls and RuO₄), all four methods put the way from the gaseous precursor to the film too far uphill, by a mean 1.6 to 1.9 eV a molecule (47% to 57% of the mean size). Their spread doesn't show this error, and how it's shared among the steps is unknown.", "A random 162 steps were searched again on PET-MAD alone, about three times as hard and from another seed. In rev-vdW-DF2 its top was over 0.1 eV lower (about 14% of a typical barrier) in 24, and that much higher in 11. Only 10 of the lower ones were converged saddles that lead to the products, and those were at most 0.5 eV lower.", "As a test of the program alone, VASP made r²SCAN+rVV10 single points on the same structures for 1099 steps of smaller fragments without spin. Its barriers differed from our DFT code's by a mean 0.004 eV (0.6% of their mean size), and by at most 0.03."], "outcome": "The top is a saddle that was converged on DFT's forces, with a negative curvature along its mode. DFT relaxations from its two sides gave the structures before and after it. Those could stop at 0.05 eV/Å, so either may be a shelf and no true minimum. It's the highest point of a path of several stages, not all of which DFT followed.", "top_above_the_reactants_eV": {"rev-vdW-DF2": 1.62, "r²SCAN+rVV10": 1.72, "optB88-vdW": 1.59, "RPBE": 1.44, "range": "0.28 eV, 18% of their mean size (0.13 eV without RPBE)"}, "reaction_energy_eV": {"rev-vdW-DF2": 0.82, "r²SCAN+rVV10": 0.76, "optB88-vdW": 0.79, "RPBE": 0.45, "range": "0.37 eV, 52% of their mean size (0.06 eV without RPBE)", "signs": "agree"}, "rates": {"about": "By transition-state theory, at kT/h over the highest in free energy of the top and the two sides, with no tunnelling, diffusion or count of equivalent paths. Where two fragments meet, a constant is per site, and is to be multiplied by both coverages. The adsorbate's atoms vibrate harmonically on a rigid slab, with imaginary modes and those under 50 cm⁻¹ raised to that, which understates the entropy of what is loosely bound.", "°C": [200, 300, 400], "forward": {"rev-vdW-DF2_zero_point_change_to_the_top_eV": -0.1, "rev-vdW-DF2_prefactor_over_the_top_at_300_°C_per_s": "4.2e+13", "log10_rate_constant_per_s": {"rev-vdW-DF2": [-2.7, 0.2, 2.3], "r²SCAN+rVV10": [-3.7, -0.6, 1.6], "optB88-vdW": [-2.4, 0.5, 2.5], "RPBE": [-0.7, 1.8, 3.6], "range": [3.0, 2.4, 2.0], "range_without_RPBE": [1.3, 1.1, 0.9]}}, "backward": {"rev-vdW-DF2_zero_point_change_to_the_top_eV": -0.07, "rev-vdW-DF2_prefactor_over_the_top_at_300_°C_per_s": "5.6e+12", "log10_rate_constant_per_s": {"rev-vdW-DF2": [5.0, 6.4, 7.3], "r²SCAN+rVV10": [3.3, 5.0, 6.1], "optB88-vdW": [4.9, 6.3, 7.3], "RPBE": [2.9, 4.7, 5.9], "range": [2.1, 1.7, 1.4], "range_without_RPBE": [1.7, 1.4, 1.2]}}}, "in_rev-vdW-DF2": {"apart": {"Sc(cyclo[C(CH2)CHCHCHCH])(MeCp)*": "Sc to 4 Sc and 1 Si; C to 1 Sc (×7); H to 1 Sc", "Sc(MeCp)*": "Sc to 4 Sc and 1 Si; C to 1 Sc (×2); H to 1 Sc (×2)", "cyclo[C(CH2)CHCHCHCH]*": "C to 1 Sc (×6)"}, "along_the_path": {"before": {"eV_against_the_top_on_the_structures_mesh": -1.35, "parting_Sc1–C12_Å": 2.58, "bonded": "Sc to 4 Sc and 1 Si; C to 1 Sc (×5); H to 1 Sc"}, "top": {"eV_against_the_top_on_the_structures_mesh": 0.0, "parting_Sc1–C12_Å": 3.55, "bonded": "Sc to 4 Sc and 1 Si; C to 2 Sc (×2); C to 1 Sc (×3); H to 1 Sc"}, "after": {"eV_against_the_top_on_the_structures_mesh": -0.74, "parting_Sc1–C12_Å": 4.69, "bonded": "Sc to 4 Sc and 1 Si; C to 1 Sc (×8); H to 1 Sc (×2)"}}, "at_the_top": {"bonds_to_the_slab_Å": {"Sc1–Si(s)": [2.57], "Sc1–Sc(s)": [3.35, 3.36, 3.39, 3.4], "C2–Sc(s)": [2.52, 2.67], "C6–Sc(s)": [2.72, 2.76], "C8–Sc(s)": [2.42], "C23–Sc(s)": [2.65], "H24–Sc(s)": [2.26], "C25–Sc(s)": [2.73]}, "own_bonds_Å": {"C2–C5": 1.44, "C5–C6": 1.44, "C6–C8": 1.45, "C8–C10": 1.41, "C5–C12": 1.44, "C10–C12": 1.42, "Sc1–C18": 2.47, "C14–C18": 1.5, "Sc1–C19": 2.46, "C18–C19": 1.42, "Sc1–C21": 2.41, "C19–C21": 1.42, "Sc1–C23": 2.36, "C21–C23": 1.44, "Sc1–C25": 2.38, "C18–C25": 1.43, "C23–C25": 1.46}, "bader_charge_e": -1.11, "bader_charges_e": {"Sc1": 1.2, "C2": -0.38, "C5": -0.04, "C6": -0.26, "C8": -0.24, "C10": -0.09, "C12": -0.17, "C14": 0.03, "C18": -0.11, "C19": -0.16, "C21": -0.18, "C23": -0.31, "C25": -0.3}, "work_function_eV": {"clean": 2.94, "with_it": 3.06}, "d_band_centre_of_the_bonded_atoms_when_clean_eV": 1.38, "moment_of_the_cell_μB": 0.75, "largest_move_of_a_slab_atom_Å": 0.4, "wavenumbers_cm-1": "56i 51 60 73 78 84 95 97 124 144 162 200 223 232 256 299 319 328 342 360 477 511 577 581 592 620 632 639 645 699 728 783 801 806 821 842 872 883 906 913 948 950 978 994 999 1010 1014 1031 1051 1148 1194 1199 1205 1296 1301 1331 1339 1360 1361 1363 1390 1428 1437 1441 1459 2805 2817 2866 2919 2927 2960 2969 3009 3031 3079 3102 3118 3127", "structure_Å": "Sc1 0.00 0.00 2.11; C2 3.66 -2.16 2.07; H3 4.71 -2.24 2.43; H4 3.30 -1.14 2.36; C5 2.79 -3.25 2.43; C6 3.18 -4.63 2.35; H7 4.20 -4.99 2.49; C8 2.00 -5.45 2.57; H9 2.00 -6.51 2.83; C10 0.91 -4.57 2.72; H11 -0.11 -4.88 2.96; C12 1.37 -3.23 2.62; H13 0.79 -2.36 2.97; C14 -2.76 -0.52 4.22; H15 -3.12 -1.14 3.39; H16 -3.65 -0.03 4.67; H17 -2.33 -1.18 4.98; C18 -1.77 0.50 3.76; C19 -0.53 0.82 4.37; H20 -0.12 0.33 5.25; C21 0.10 1.86 3.63; H22 1.06 2.33 3.87; C23 -0.74 2.21 2.52; H24 -0.78 3.21 2.04; C25 -1.91 1.34 2.60; H26 -2.88 1.59 2.14; Si(s) -0.04 -0.01 -0.46; Sc(s) -2.67 0.56 0.09; Sc(s) -0.35 -2.70 0.07; Sc(s) 0.21 2.66 0.09; Sc(s) 2.63 -0.65 0.12; Sc(s) 4.60 -3.64 0.26; Sc(s) 1.93 -5.78 0.17"}}, "notes": ["Whatever has over nine atoms other than H is in a wider cell than the rest. Each energy is taken against its own cell's clean slab."], "run_times": ["a search for a fragment's poses with the learned potential PET-MAD (114 atoms): 801 s on 16 vCPUs (Intel Xeon).", "a search for a step's saddles with the learned potential PET-MAD (114 atoms): 2,356 s on 16 vCPUs (Intel Xeon).", "rev-vdW-DF2 search for a saddle and its ends in our DFT code, with the learned potential PET-MAD choosing the steps (114 atoms): 3,304 s on 16 vCPUs (AMD EPYC).", "rev-vdW-DF2 relaxation of a slab in our DFT code (88 atoms): 95 s on 16 vCPUs (Intel Xeon).", "rev-vdW-DF2 single point on a slab in our DFT code, with a search for lower electronic states, 3 runs (88 to 114 atoms): 34 to 529 s each on 16 vCPUs (AMD EPYC).", "r²SCAN+rVV10 single point on a slab in our DFT code, with a search for lower electronic states, 2 runs (88 to 114 atoms): 173 to 1,071 s each on 16 vCPUs (Intel Xeon).", "optB88-vdW single point on a slab in our DFT code, with a search for lower electronic states, 2 runs (88 to 114 atoms): 49 to 623 s each on 16 vCPUs (AMD EPYC, Intel Xeon).", "RPBE single point on a slab in our DFT code, with a search for lower electronic states, 2 runs (88 to 114 atoms): 48 to 374 s each on 16 vCPUs (AMD EPYC, Intel Xeon).", "searches for saddles and their ends with a learned potential, and not DFT (114 atoms): 25 s on one shared H100.", "rev-vdW-DF2 force constants of an adsorbate by finite differences in our DFT code, 5 runs (114 atoms): 1,465 to 4,829 s each on 16 vCPUs (AMD EPYC, Intel Xeon)."]}